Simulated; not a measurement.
{"formula": "La2Ga2IBr", "space_group": "P3m1", "property": "band gap", "method": {"name": "HSE06, without phonons or spin–orbit coupling, but for the values that name the coupling", "program": "dft", "known_error": "In our tests HSE06 closed several narrow gaps, of up to 0.3 eV, and an optical one of 0.75 eV. A zero can also be false where the real crystal has a lower symmetry."}, "notes": ["The calculation keeps the crystal's symmetry, so it could miss a gap that needs orbitals or charges to order, or atoms to pair."], "caution": "The crystal's structure or ground state is in some doubt; see the notes after the results.", "structure": {"cell": {"a": 4.307, "c": 11.473}, "sites": [["La", "1a", 0, 0, 0], ["La", "1a", 0, 0, 0.3758], ["Ga", "1b", "1/3", "2/3", 0.16], ["Ga", "1c", "2/3", "1/3", 0.2169], ["I", "1b", "1/3", "2/3", 0.562], ["Br", "1c", "2/3", "1/3", 0.841]], "relaxed_in": "r²SCAN+rVV10", "starting_structure": "a calculated one from the Open Quantum Materials Database"}, "values": {"band_gap_eV": 0.0, "band_gap_with_spin_orbit_eV": 0.0}, "ground_state": {"method": "r²SCAN+rVV10", "program": "dft", "energy_above_hull_meV_per_atom": 1, "band_gap_eV": 0.0, "band_gap_with_spin_orbit_eV": 0.0, "magnetic_order": "none"}, "notes_on_the_results": {"notes": ["The bands touch, cross or nearly do, so any gap is under 0.05 eV.", "The band edges aren't followed once the gap has closed, so how far the bands overlap or have crossed is unknown.", "When HSE06 is made self-consistent with spin–orbit coupling, any gap is still under 0.05 eV.", "The remaining notes are on the crystal's structure and ground state.", "The crystal's relaxation moved far from the starting structure.", "The ground state's bands, in r²SCAN+rVV10, touch or overlap only slightly, and that functional can close a real gap."]}, "run_times": {"this_property": ["HSE06 single point with band energies (6 atoms, 144 k-points, bands at 3 k-points): 49 s on 16 vCPUs (Intel Xeon).", "HSE06+SOC single point with band energies (6 atoms, 144 k-points, bands at 1 k-point): 6.1 min on 16 vCPUs (Intel Xeon).", "Together these used 1.8 vCPU-hours."]}}